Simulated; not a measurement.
{"formula": "HfTa3Fe8", "space_group": "R3m", "property": "electric field gradients and quadrupole couplings", "method": {"name": "r²SCAN", "program": "dft", "known_error": "In our tests on 74 crystals, none a known magnet or with a U, 83 quadrupole couplings lay typically 10% from the measured ones, but small ones can be far off, and in four salts with nearly degenerate d orbitals Fe's Mössbauer splittings were mostly 1.6 to 3 times too large."}, "notes": ["The gradients are for atoms at rest. Vzz is the tensor's principal value of largest size. A coupling is the size of eQVzz/h, for the isotope's tabulated quadrupole moment Q (Stone, IAEA, INDC(NDS)-0833, 2021). A site's number counts its element's sites in the structure's order.", "Spin–orbit coupling is left out, which can move the gradients at and beside Hf and Ta. In our tests it moved some heavy elements' by next to nothing, and Bi's in Bi₂Se₃ by over half.", "The gradients are those of the magnetic state, whose order, uneven filling of the orbitals or slight distortion can give a site a gradient or an asymmetry that the structure's symmetry forbids. Where it makes a site's atoms differ, the largest is given. An NQR line leaves out the hyperfine field of that order, which would split it.", "The remaining notes are on the crystal's structure and ground state.", "r²SCAN puts the magnetic metals Cr, Fe and Co too low in energy beside many of their compounds, so one that has been made can seem unstable, most of all where that element is among its competing phases.", "r²SCAN can give a metal moments that are too large, or that the real one lacks, and can choose the wrong order."], "structure": {"cell": {"a": 4.875, "c": 23.903}, "sites": [["Hf", "3a", 0, 0, 0], ["Ta", "3a", 0, 0, 0.1265], ["Ta", "3a", 0, 0, 0.4988], ["Ta", "3a", 0, 0, 0.6226], ["Fe", "3a", 0, 0, 0.3118], ["Fe", "3a", 0, 0, 0.8123], ["Fe", "9b", 0.1668, 0.8332, 0.3959], ["Fe", "9b", 0.1667, 0.8333, 0.895]], "relaxed_in": "r²SCAN", "starting_structure": "a guess, made by putting other elements into another crystal's structure, and relaxing or resizing it with learned potentials"}, "values": {"sites": {"Hf": {"Vzz_1e21_V_per_m2": 0.78, "asymmetry": 0.0, "Vzz_axis": "along c (towards a neighbouring Ta)", "isotope": "177Hf", "quadrupole_coupling_size_MHz": 63.2, "highest_NQR_line_MHz": 13.6}, "Ta1": {"Vzz_1e21_V_per_m2": 5.78, "asymmetry": 0.0, "isotope": "181Ta", "quadrupole_coupling_size_MHz": 443, "highest_NQR_line_MHz": 94.9}, "Ta2": {"Vzz_1e21_V_per_m2": 1.29, "asymmetry": 0.0, "isotope": "181Ta", "quadrupole_coupling_size_MHz": 98.8, "highest_NQR_line_MHz": 21.2}, "Ta3": {"Vzz_1e21_V_per_m2": -1.75, "asymmetry": 0.0, "isotope": "181Ta", "quadrupole_coupling_size_MHz": 134, "highest_NQR_line_MHz": 28.7}, "Fe1": {"Vzz_1e21_V_per_m2": -4.68, "asymmetry": 0.0}, "Fe2": {"Vzz_1e21_V_per_m2": -4.09, "asymmetry": 0.0}, "Fe3": {"Vzz_1e21_V_per_m2": -4.63, "asymmetry": 0.04}, "Fe4": {"Vzz_1e21_V_per_m2": -4.23, "asymmetry": 0.04}}}, "ground_state": {"method": "r²SCAN", "program": "dft", "energy_above_hull_meV_per_atom": 10, "magnetic_order": "ferrimagnetic"}, "notes_on_the_results": {"notes": ["At Ta1, Ta2, Ta3, Fe1, Fe2, Fe3 and Fe4, a coarser mesh of k-points may change the gradient by up to a quarter, or by 0.04 × 10²¹ V/m² where it is small."]}, "run_times": {"this_property": ["r²SCAN single point with electric field gradients, 2 runs (12 atoms, spin-polarised): 49 s (500 k-points) and 94 s (1,323 k-points) on 16 vCPUs (AMD EPYC)."]}}